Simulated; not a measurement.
{"film": "NiAl", "face": "NiAl(110)", "precursor": "Ni(PF3)4", "co_reactants": ["Al(CH3)3"], "about": "A calculated cycle of thermal atomic layer deposition (ALD), in growth on one face of the film itself, so it says nothing of nucleation on another material. Its values are calculated, and use a measurement only where they say so. The precursor and the process may never have been tried, and volatility wasn't calculated. * marks an adsorbed species, (g) a gas and (s) a solid. Formulas show which atoms are joined, and no multiple bonds.", "caveat": "In rev-vdW-DF2's tests of this slab with Cl, CO and an adatom, a finer k-mesh than the energies' moved an energy of adsorption by up to 0.02 eV (1.2%), a wider cell (where the site was the same) by 0.01 eV (1.1%), and more held layers by 0.04 eV (2.9%), where the percentages are of those energies' mean size.", "series": ["Thermal ALD on NiAl(110) with Al(CH3)3, in which the metal's precursor changes", "Thermal ALD on NiAl(110) from Ni(PF3)4, in which the co-reactant changes", "Thermal ALD from Ni(PF3)4 and Al(CH3)3, in which the film or its face changes"], "conditions": "Ni(PF3)4 at 10 Pa for 2 s, then Al(CH3)3 at 100 Pa for 10 s, each followed by 5 s in vacuum. Single Al(CH3)3 units are in equilibrium with larger molecules, which are taken to land as such units with no barrier.", "method": {"slab": "The slab was cut from the crystal at rev-vdW-DF2's lattice (a = 2.881 Å), and is 6.2 Å thick, with its lowest 50% of atoms held and Al and Ni outermost. In rev-vdW-DF2 it had the lowest surface energy of 8 endings of 5 low-index faces that aren't polar, each in its smallest cell, at chemical potentials midway between those of the film's equilibria with its two neighbouring solids.", "dft": "Plane-wave PAW DFT in our DFT code. Each adsorbed fragment and each step was calculated alone on a slab about 11 to 14 Å wide. Learned potentials proposed poses and paths, and rev-vdW-DF2 gave the structures and the adsorbates' harmonic vibrations. r²SCAN+rVV10, optB88-vdW and RPBE are single points on those. optB88-vdW is close kin to rev-vdW-DF2, so their agreement shows little. RPBE has no dispersion, and can leave a molecule unbound on those structures, which acts as a false barrier to its landing, so its kinetics means little for bulky precursors.", "network": "The steps were listed by rule: the loss of each ligand, the scissions of small fragments, chosen transfers of H and of ligands, and the ways to volatile products. A step outside that list may be faster. A metal complex or silane that any of our cycles doses is taken only in the pose in which it lands, even where a step makes it on the face. Some have a form that is lower by 0.2 to about 2 eV, so such a step can be far too slow. No step here joins C* to C2*, which can matter. The co-reactant by itself runs on all this cycle's steps, which depend on the precursor's ligands, so its own deposit, and whether growth counts as self-limited, can differ greatly between cycles on one face.", "rates": "Harmonic transition-state theory, on the adsorbates' own modes less a saddle's lowest, with those under 50 cm⁻¹ raised to that, and ideal gases with their full entropy. There's no tunnelling, and equivalent paths count once. Diffusion and a molecule's landing in its adsorbed state are assumed to have no barrier. An atom joins or leaves a solid, with no barrier, as a bare adatom. On a flat face a lone one usually lies well above the solid, so the last ligand may leave more easily at a real step or island. A metal atom can also do so with one of the face's O, as at a kink, and in a further run with one halogen. Either can give etching, which may or may not be real. Where DFT's layers of a compound film's own elements, or of Al or Zn, gather into islands, atoms also pass straight between those and the solids, which can speed etching as well as growth, though a step's values are a lone adatom's. Other atoms first have to leave theirs.", "simulation": "Our own mean-field rate equations, with 15 sites a nm² and nothing fitted to measurements, ran from the clean face for up to 100 cycles. Residues can go on building up for thousands, so even a growth that isn't marked as still changing may later fall, or stop. By-products never return, one with a metal, Si or B but no C or H leaves no faster than its vapour pressure in that functional allows (where it isn't also a reactant, and the calculated solids and 100 Pa of O2 can make it up; RPBE's is often many powers of ten above the others', and can give false etching), and the face keeps its structure. In a cycle, residues stay on top and block the face, and a solid that their chemical potentials favour is only noted. The precursor was also run by itself, on the steps that all its cycles on this face share, and once more with its metal's carbides, nitrides, oxides and phosphides free to grow and one atomic layer of the film within reach. Any carbon of its own can also become graphite, with no barrier, in a third such run, and in no other. In those three its own O, and its N except on a nitride, are crowded as its other fragments are. No other solid has a surface of its own, so the model can miss the growth of an oxide that ends a real window. The cycles ended sooner only where they repeated exactly, or were very slow to integrate. Any others are marked as still changing if their deposit varied by over 5% plus 0.005 atoms a nm² in the last 30, unless they swing. A swing's mean can depend on the time steps. The metal and each calculated compound of the film's two elements can grow, with no barrier to nucleation or to mixing, though a bare metal atom reaches a compound only through its pure solid, and one atomic layer of the earlier film can react in each cycle, or in the whole of a reactant's run by itself. Many windows rest on that depth. Bare foreign adatoms that are under 1e-20 a site name no solid, unless the face also holds islands of them, or bare carbon chains.", "crowding": "A fragment's binding weakens as in DFT's layers of it, or of one with the same two or more atoms other than H, and steeply beyond the densest, which a small cell can make too sharp for a large ligand. Any other, and NH3, is raised by the layer's spreading pressure times its van der Waals footprint, and if it's volatile by at most its binding. Any attraction in DFT's layers is left out, unless single atoms gather into islands. A gas with a calculated vapour pressure counts as volatile above 1e-4 Pa, a sharp switch that can itself start or stop the growth. Only this cycle's own layers lend their curves, so another cycle on this face may crowd the same fragment differently. A molecule that may lie on top of the layer takes almost no room, so one that evaporates slowly can pile up past a layer. A metal complex's saddle is raised as its reactants are, and any other by the mean of its two sides. There are no hydrogen bonds between unlike species, so NH3 and H2O are hindered too much. In 5678 of our rev-vdW-DF2 calculations of a fragment or a saddle in a layer of another, made after this rule was chosen, the mean rise was 0.52 eV, and 0.80 eV by this rule, whose mean error was 0.50 eV (77% of the rises' mean size). 40% of those layers were of O, CO, Cl or F, and 75% on pure metals. A full layer can jam, since a step's products need their whole size in it, which can give a false lack of growth. Growth can be very sensitive to those sizes: making one residue 7% smaller cut one cycle's a hundredfold, and giving fragments that differ only in H their own sizes, in place of one, moved some onsets by over 200 K, in several functionals alike. The model also assumes that H crowds only H, that bare metal atoms crowd only each other, that a co-reactant's own O, N, halogen, Si, B, Al or Zn species crowd only each other (but for O beside a halide or oxide precursor), and that all the rest crowd each other. In DFT's layers those groups do crowd each other. The assumption stands in for a real layer's defects and for reactions on top of it, so the groups' amounts can add up to more than a real face holds. One further run has a single group."}, "checks_against_measurements": ["This model missed our pass mark against published processes (70% of each outcome right, and temperatures within 50 K, better than guessing their median and 75% in order). So did an earlier version, whose cases guided its changes. It ran at its own doses, on flat faces, and is fitted to no case, but wasn't built blind to any. Growth counted, self-limited or not, at any temperature that the paper tried, unless one foreign solid stayed favoured. The figures are rev-vdW-DF2's. Its new cases are too few for a pass. Of 6 processes that grew the metal, it grew it in 3, but all of those are just old cases with one more dose. In 6 that grew an oxide or a nitride, it grew no metal, but nothing else either. For 7 precursors, its temperatures of decomposition were a mean 219 K from the published ones (42% of the absolute temperature; +162 K with its sign), or 120 K (23%; +40 K) if their carbon can become graphite, against 85 K for guessing their median. Many of the published ones are only upper bounds, and one is disputed. On the old cases, which are no test of the changes, it grew the metal in 19 of the 24 that did (RPBE in 4, and rev-vdW-DF2 in 2 if every adsorbate crowds every other), and wrongly in 3 of the 11 that didn't. It was off by 78 K (16%; +58 K) in 18 lowest reported temperatures of growth, against 47 K for guessing, and by 267 K (50%; +255 K) in 8 of decomposition, or 126 K (24%; +37 K) with graphite, against 86 K. Temperatures outside 50 to 650 °C count as those ends, and without graphite 9 of the 15 precursors didn't decompose below 650 °C. Most of the processes that grew the metal burn the ligands of Ru, Rh or Ir, and none confirms the model's growth from a chloride, or of a silicide or an aluminide.", "Against the tabulated enthalpies of 26 whole reactions of 12 precursors (halides, carbonyls and RuO₄), for each molecule of precursor, the mean absolute error was 1.57 eV (47% of the mean size) in rev-vdW-DF2, 1.59 (47%) in r²SCAN+rVV10, 1.94 (57%) in optB88-vdW and 1.76 (52%) in RPBE. Every one was too far uphill in every method, so the methods' spread doesn't show this error. VASP repeated three of them in all but RPBE, and was a further 0.05 to 0.36 eV uphill (2% to 13% of the error). In rev-vdW-DF2, 93 differences between them of over 0.3 eV (5.1 on average) were 15% off, and 95% had the right sign. So rev-vdW-DF2 missed our pass mark (0.5 eV and 15%). For 3 that burn two precursors' ligands, the mean absolute error was 5.53 eV (8.9% of the mean size) in rev-vdW-DF2, 4.46 (7.1%) in r²SCAN+rVV10, 5.67 (9.1%) in optB88-vdW and 4.88 (7.8%) in RPBE. So rev-vdW-DF2 missed our pass mark (the same).", "Against 15 barriers of small molecules on Ru, Rh, Ir and NiAl, derived from measurements (three are those of functionals that match molecular beams, one of them RPBE), the mean absolute error was 0.41 eV (46% of the mean size) in rev-vdW-DF2, 0.50 (55%) in r²SCAN+rVV10, 0.35 (39%) in optB88-vdW and 0.16 (18%) in RPBE. On average rev-vdW-DF2 put the 7 from the gas 0.56 eV (77%) too low, the 5 splittings on the surface 0.29 eV (31%) too low and the 3 recombinations 0.28 eV (22%) too high. In rev-vdW-DF2, 29 differences between them of over 0.2 eV (0.87 on average) were 58% off, and 86% had the right sign. So rev-vdW-DF2 missed our pass mark (0.2 eV and 25%, with differences under 50% off and 85% right in sign). RPBE met it. Trends between faces are barely tested. No measured case had a halogen, a precursor or a large ligand, or was on Mo or a silicide.", "Against 9 binding energies of H, O and small molecules on Ru, Rh and Ir, derived from measurements, the mean absolute error was 0.33 eV (29% of the mean size) in rev-vdW-DF2, 0.49 (43%) in r²SCAN+rVV10, 0.33 (29%) in optB88-vdW and 0.29 (25%) in RPBE. In rev-vdW-DF2, all of them were too strong. RPBE's error is mostly that of NH₃ and two alkanes, which it binds too weakly or not at all. In rev-vdW-DF2, 7 differences between them of over 0.2 eV (0.61 on average) were 25% off, and 100% had the right sign. So rev-vdW-DF2 missed our pass mark (0.2 eV and 25%, with differences under 50% off and 85% right in sign). Trends between faces are barely tested. No measured case had a halogen, a precursor or a large ligand, or was on Mo or a compound."], "this_network": {"fragments": 43, "steps": {"with a saddle": 51, "with no saddle on their lowest proposed path": 2, "dropped, since a fragment of theirs falls apart by itself": 1}, "layers": 13}, "how_steps_are_given": "Each functional's list is the reaction energy and the barrier (electronic, in eV), and log10 of the rate constant per second at 200, 300 and 400 °C. All are for the bare face, and count from reactants that lie apart, so crowding changes them. A rate is the constant times each reactant's coverage, and a landing's is for one site at its dose's pressure. The bonds and the prefactor are rev-vdW-DF2's, and the prefactor goes with the electronic barrier at 300 °C. The lists of fastest steps rank only scissions, chosen transfers and desorption, and not additions or most other reverse steps, which may be faster.", "cycle": {"simulation": "rev-vdW-DF2's at 400 °C", "outcome": "no growth of NiAl, with solid C favoured", "route": "A closed route for one unit of film, which doesn't run at any useful rate. It's pieced together from the commonest steps in any of that simulation's cycles, with a preference for taking up a co-reactant and for ordinary by-products.", "net": {"reaction": "Ni(PF3)4(g) + Al(CH3)3(g) → NiAl(s) + 4 PF3(g) + 3/4 C2H4(g) + 3/2 CH4(g)", "electronic energy, and free energy at 200, 300 and 400 °C with each gas at 1 bar, in eV": {"rev-vdW-DF2": [0.35, -2.66, -3.24, -3.8], "r²SCAN+rVV10": [1.09, -1.92, -2.5, -3.06], "optB88-vdW": [0.49, -2.52, -3.1, -3.66], "RPBE": [-0.1, -3.12, -3.7, -4.26]}, "agreement": "The functionals agree on the sign at 300 °C, where they differ by up to 1.20 eV, or 38% of its mean size.", "by_other_methods": {"about": "Enthalpy at 298 K, partly from measurement. The gases and the solid's free atoms are in each method, in Gaussians, with rev-vdW-DF2's vibrations. The atoms condense by their elements' measured enthalpies of sublimation (CRC Handbook, 2000), and a compound forms from its elements in rev-vdW-DF2. It has no spin–orbit coupling, whose lowering of a heavy atom would put deposition further downhill. No rate or simulation uses it. Against the tabulated enthalpies of 12 reductions of gaseous halides and oxides by H₂, the mean absolute error was 0.46 eV (20% of the mean size) in ωB97M-V, 0.55 (23%) in ωB97M(2) and 0.35 (15%) in CCSD(T). So ωB97M-V missed our pass mark (0.5 eV and 15%). On the 26 reactions by which the slabs' methods were checked, the mean absolute error was 0.72 eV (21% of the mean size) in ωB97M-V, 0.85 (25%) in ωB97M(2) and 0.32 (9.4%) in CCSD(T). On the 3 that burn ligands, the mean absolute error was 1.68 eV (2.7% of the mean size) in ωB97M-V, 1.68 (2.7%) in ωB97M(2) and 0.32 (2.1%) in CCSD(T) (on the 1 that gave a value). No scored case had Rh or Ir. The double hybrid ωB97M(2) can break down on Ni and Co complexes: it gives 4.0 eV for Ni(CO)4 → Ni + 4 CO, over twice CCSD(T)'s 1.9. No scored case had Co.", "enthalpy_at_25_°C_eV": {"CCSD(T)": 0.38, "ωB97M-V": -0.32, "ωB97M(2)": 2.34}}}, "doses": [{"dose": "Ni(PF3)4", "sum": "Ni(PF3)4(g) + Al* → NiAl(s) + 4 PF3(g)", "steps": [{"step": "Ni(PF3)4(g) → Ni(PF3)4*", "rev-vdW-DF2": [-0.45, 0.0, 3.6, 3.1, 2.7], "r²SCAN+rVV10": [-0.52, 0.0, 3.6, 3.6, 3.3], "optB88-vdW": [-0.63, 0.0, 3.6, 3.6, 3.5], "RPBE": [0.18, 0.18, -3.0, -2.4, -2.0]}, {"step": "Ni(PF3)4* → Ni(PF3)3* + PF3*", "rev-vdW-DF2": [-1.19, 1.29, 0.2, 2.5, 4.2], "r²SCAN+rVV10": [-1.48, 1.52, -2.3, 0.5, 2.5], "optB88-vdW": [-1.08, 1.2, 1.1, 3.3, 4.9], "RPBE": [-0.23, 1.47, -1.8, 1.0, 2.9], "bonds_at_the_saddle": "Ni–P 3.19 Å", "log10_prefactor": 13.9}, {"step": "Ni(PF3)3* → Ni(PF3)2* + PF3*", "rev-vdW-DF2": [-0.34, 0.22, 10.2, 10.6, 10.9], "r²SCAN+rVV10": [-0.39, 0.21, 10.2, 10.6, 10.9], "optB88-vdW": [-0.29, 0.2, 10.3, 10.7, 11.0], "RPBE": [-0.38, 0.23, 10.1, 10.5, 10.8], "bonds_at_the_saddle": "Ni–P 3.38 Å", "log10_prefactor": 12.5}, {"step": "Ni(PF3)2* → Ni(PF3)* + PF3*", "rev-vdW-DF2": [0.34, 0.54, 6.8, 7.8, 8.5], "r²SCAN+rVV10": [0.35, 0.54, 6.8, 7.8, 8.5], "optB88-vdW": [0.37, 0.54, 6.8, 7.8, 8.5], "RPBE": [0.26, 0.56, 6.5, 7.6, 8.3], "bonds_at_the_saddle": "Ni–P 2.59 Å", "log10_prefactor": 12.5}, {"step": "Ni(PF3)* → Ni* + PF3*", "rev-vdW-DF2": [0.37, 0.79, 3.9, 5.4, 6.4], "r²SCAN+rVV10": [0.33, 0.71, 4.8, 6.1, 7.0], "optB88-vdW": [0.4, 0.85, 3.3, 4.9, 5.9], "RPBE": [0.5, 1.04, 1.3, 3.2, 4.5], "bonds_at_the_saddle": "Ni–F 2.41 Å", "log10_prefactor": 12.3}, {"step": "PF3* → PF3(g)", "times": "4", "rev-vdW-DF2": [1.03, 1.03, 6.4, 8.1, 9.3], "r²SCAN+rVV10": [1.39, 1.39, 2.6, 5.0, 6.6], "optB88-vdW": [1.01, 1.01, 6.6, 8.3, 9.4], "RPBE": [0.5, 0.5, 12.1, 12.8, 13.1], "log10_prefactor": 17.2}, {"step": "Ni* → Ni(s)", "reaction_energy_eV": {"rev-vdW-DF2": -0.96, "r²SCAN+rVV10": -1.2, "optB88-vdW": -0.92, "RPBE": -0.87}}, {"step": "Ni(s) + Al* → NiAl(s)", "reaction_energy_eV": {"rev-vdW-DF2": -1.5, "r²SCAN+rVV10": -1.62, "optB88-vdW": -1.43, "RPBE": -1.6}}]}, {"dose": "Al(CH3)3", "sum": "Al(CH3)3(g) → Al* + 3/4 C2H4(g) + 3/2 CH4(g)", "steps": [{"step": "Al(CH3)3(g) → Al(CH3)3*", "rev-vdW-DF2": [-0.91, 0.0, 5.0, 4.9, 4.9], "r²SCAN+rVV10": [-1.08, 0.0, 5.0, 4.9, 4.9], "optB88-vdW": [-0.93, 0.0, 5.0, 4.9, 4.9], "RPBE": [0.05, 0.05, -0.9, -0.6, -0.3]}, {"step": "Al(CH3)3* → Al(CH3)2* + CH3*", "rev-vdW-DF2": [-0.11, 0.13, 11.9, 12.1, 12.2], "r²SCAN+rVV10": [-0.26, 0.06, 12.5, 12.6, 12.7], "optB88-vdW": [0.0, 0.21, 11.0, 11.4, 11.6], "RPBE": [-0.08, 0.19, 11.2, 11.6, 11.8], "bonds_at_the_saddle": "Al–C 2.90 Å", "log10_prefactor": 13.2}, {"step": "Al(CH3)2* → Al(CH3)* + CH3*", "rev-vdW-DF2": [0.25, 0.42, 7.2, 8.0, 8.5], "r²SCAN+rVV10": [0.08, 0.36, 7.8, 8.5, 8.9], "optB88-vdW": [0.37, 0.45, 6.8, 7.7, 8.2], "RPBE": [0.39, 0.56, 5.7, 6.7, 7.4], "bonds_at_the_saddle": "Al–C 3.01 Å", "log10_prefactor": 11.7}, {"step": "Al(CH3)* → Al* + CH3*", "rev-vdW-DF2": [1.26, 1.47, -3.4, -0.7, 1.2], "r²SCAN+rVV10": [1.33, 1.69, -5.6, -2.5, -0.4], "optB88-vdW": [1.33, 1.47, -3.3, -0.6, 1.3], "RPBE": [1.63, 1.81, -6.9, -3.6, -1.3], "bonds_at_the_saddle": "Al–C 3.02 Å", "log10_prefactor": 12.3}, {"step": "CH3* → CH2* + H*", "times": "3/2", "rev-vdW-DF2": [0.4, 0.87, 5.1, 6.5, 7.5], "r²SCAN+rVV10": [0.36, 0.89, 5.0, 6.4, 7.5], "optB88-vdW": [0.43, 0.92, 4.6, 6.1, 7.2], "RPBE": [0.53, 0.96, 4.2, 5.8, 6.9], "bonds_at_the_saddle": "C–H 1.88 Å", "log10_prefactor": 14.2}, {"step": "2 CH2* → C2H4*", "times": "3/4", "rev-vdW-DF2": [-1.09, 0.22, 9.5, 10.1, 10.5], "r²SCAN+rVV10": [-0.96, 0.32, 8.4, 9.2, 9.7], "optB88-vdW": [-1.12, 0.21, 9.6, 10.2, 10.5], "RPBE": [-1.39, 0.11, 10.7, 11.0, 11.3], "bonds_at_the_saddle": "C–C 2.22 Å", "log10_prefactor": 12.0}, {"step": "C2H4* → C2H4(g)", "times": "3/4", "rev-vdW-DF2": [0.49, 0.49, 11.4, 12.1, 12.6], "r²SCAN+rVV10": [0.65, 0.65, 9.7, 10.7, 11.4], "optB88-vdW": [0.44, 0.44, 12.0, 12.6, 13.0], "RPBE": [-0.11, 0.0, 13.0, 13.1, 13.1], "log10_prefactor": 16.5}, {"step": "CH3* + H* → CH4*", "times": "3/2", "rev-vdW-DF2": [-0.58, 0.78, 5.3, 6.8, 7.9], "r²SCAN+rVV10": [-0.33, 0.97, 3.2, 5.1, 6.5], "optB88-vdW": [-0.72, 0.74, 5.7, 7.1, 8.2], "RPBE": [-1.03, 0.64, 6.8, 8.1, 9.0], "bonds_at_the_saddle": "C–H 1.61 Å", "log10_prefactor": 13.7}, {"step": "CH4* → CH4(g)", "times": "3/2", "rev-vdW-DF2": [0.11, 0.11, 11.7, 11.7, 11.7], "r²SCAN+rVV10": [0.12, 0.12, 11.6, 11.6, 11.6], "optB88-vdW": [0.15, 0.15, 11.3, 11.4, 11.4], "RPBE": [-0.05, 0.0, 13.0, 13.1, 12.9], "log10_prefactor": 12.7}]}]}, "competing_reactions": {"fastest_steps_of_each_reactant_and_ligand": {"Ni(PF3)4*": [{"step": "Ni(PF3)4* → Ni(PF3)4(g)", "rev-vdW-DF2": [0.45, 0.45, 12.9, 13.1, 13.1], "r²SCAN+rVV10": [0.52, 0.52, 12.1, 12.9, 13.1], "optB88-vdW": [0.63, 0.63, 10.9, 11.9, 12.6], "RPBE": [-0.18, 0.0, 13.0, 13.1, 13.1], "log10_prefactor": 17.0}, {"step": "Ni(PF3)4* → Ni(PF3)3* + PF3*", "values": "as above"}], "Al(CH3)3*": [{"step": "Al(CH3)3* → Al(CH3)2* + CH3*", "values": "as above"}, {"step": "Al(CH3)3* → Al(CH3)3(g)", "rev-vdW-DF2": [0.91, 0.91, 8.6, 10.2, 11.2], "r²SCAN+rVV10": [1.08, 1.08, 6.8, 8.6, 9.9], "optB88-vdW": [0.93, 0.93, 8.4, 10.0, 11.0], "RPBE": [-0.05, 0.0, 13.0, 13.1, 13.1], "log10_prefactor": 18.2}], "PF3*": [{"step": "PF3* → PF3(g)", "values": "as above"}, {"step": "PF3* → PF2* + F*", "rev-vdW-DF2": [-0.15, 0.68, 6.3, 7.6, 8.4], "r²SCAN+rVV10": [-0.08, 0.84, 4.6, 6.2, 7.2], "optB88-vdW": [-0.19, 0.62, 6.9, 8.1, 8.8], "RPBE": [-0.08, 0.8, 5.1, 6.5, 7.5], "bonds_at_the_saddle": "P–F 2.39 Å", "log10_prefactor": 13.5}], "CH3*": [{"step": "CH3* → CH2* + H*", "values": "as above"}, {"step": "CH3* → CH3(g)", "rev-vdW-DF2": [1.69, 1.69, -0.5, 2.4, 4.4], "r²SCAN+rVV10": [1.69, 1.69, -0.6, 2.4, 4.4], "optB88-vdW": [1.59, 1.59, 0.5, 3.3, 5.2], "RPBE": [1.12, 1.12, 5.5, 7.4, 8.7], "log10_prefactor": 17.2}]}, "the_precursor_alone": {"about": "One dose and purge of the precursor on the clean face at 400 °C, in rev-vdW-DF2's simulation.", "gases_given_off_less_taken_up_per_nm2": {}, "left_on_each_nm2": {}}, "by_thermodynamics": {"about": "Each reactant's most favourable overall reaction by itself or with the film, whatever its rate, among the calculated solids and this network's gases, by rev-vdW-DF2's free energy at 300 °C.", "Ni(PF3)4": {"reaction": "5 NiAl(s) + Ni(PF3)4(g) → 4 AlF3(s) + 3 Ni2P(s) + AlP(s)", "electronic energy, and free energy at 200, 300 and 400 °C with each gas at 1 bar, in eV": {"rev-vdW-DF2": [-18.67, -17.05, -16.72, -16.39], "r²SCAN+rVV10": [-20.41, -18.78, -18.45, -18.12], "optB88-vdW": [-20.08, -18.45, -18.12, -17.79], "RPBE": [-14.41, -12.79, -12.46, -12.13]}, "agreement": "The functionals agree on the sign at 300 °C, where they differ by up to 5.99 eV, or 36% of its mean size."}, "Al(CH3)3": {"reaction": "2 NiAl(s) + Al(CH3)3(g) → Ni2Al3(s) + 3/4 C(s) + 9/4 CH4(g)", "electronic energy, and free energy at 200, 300 and 400 °C with each gas at 1 bar, in eV": {"rev-vdW-DF2": [-1.76, -2.04, -2.1, -2.16], "r²SCAN+rVV10": [-1.78, -2.06, -2.12, -2.18], "optB88-vdW": [-1.71, -1.98, -2.04, -2.1], "RPBE": [-1.58, -1.86, -1.92, -1.98]}, "agreement": "The functionals agree on the sign at 300 °C, where they differ by up to 0.20 eV, or 10% of its mean size."}}, "decomposition_in_the_gas": {"method": "Single points in Gaussian bases in our DFT code, on PBE0-D3(BJ) structures, for the single steps that a search with the learned potential OrbMol-v2 found likeliest. Saddles have transition-state theory's rates, and bonds that break without one a ceiling, from rejoining at every collision. The rates are for 10 Pa of the vapour in 100 Pa of N2, and are forward ones alone, so less is lost where the products rejoin. Surfaces, chains and routes of several steps aren't counted, and can be far faster. Against 5 measured rates of silanes' and aluminium alkyls' eliminations at high pressure, the rates were off by a mean factor of 18.1 in ωB97M-V, 19.8 in PBE0-D3(BJ) and 86.0 in r²SCAN-D4. As free-energy barriers, in ωB97M-V, 8 differences between them of over 0.2 eV (0.68 on average) were 29% off, and 100% had the right sign. So ωB97M-V missed our pass mark (tenfold, with differences under 50% off and 85% right in sign). No transition metal's rate was checked, nor the slowing at low pressure. These rates aren't in the simulation.", "Ni(PF3)4": {"fastest_at_400_°C": "Ni(PF3)4 → Ni(PF3)3 + PF3", "log10 of a ceiling on the calculated channels' forward rate per second at 200, 300 and 400 °C": {"ωB97M-V": [4.4, 6.3, 6.7], "PBE0-D3(BJ)": [3.4, 6.0, 6.6], "r²SCAN-D4": [0.8, 4.1, 6.1], "ωB97M(2)": [-0.8, 2.8, 5.3], "CCSD(T)": [2.4, 5.4, 6.5]}}, "Al(CH3)3": {"fastest_at_400_°C": "Al(CH3)3 → Al(CH3)2 + CH3", "log10 of a ceiling on the calculated channels' forward rate per second at 200, 300 and 400 °C": {"ωB97M-V": [-21.6, -14.8, -9.9], "PBE0-D3(BJ)": [-18.9, -12.6, -8.1], "r²SCAN-D4": [-17.6, -11.4, -7.1], "ωB97M(2)": [-21.1, -14.3, -9.6], "CCSD(T)": [-20.3, -13.7, -9.0]}}}}, "simulated_growth": {"about": "Simulated every 25 °C. Growth is the metal's atoms a nm² in the last cycle, and counts from 0.15. It's unlimited, as in chemical vapour deposition, if it's over 30 or if a dose of the precursor by itself still deposits over a quarter as much after 200 to 1,900 s of it, on the shared steps, which lack any traps or routes that this cycle's add. That deposit may then still be changing, by tenfold or more. What one reactant deposits otherwise is named at about that share, and etching is a net loss of the metal. Such rates assume an endless supply of gas. Self-limited growth needn't be saturated, since the cycle may clear the residues that stop a reactant by itself. A window is where growth is self-limited, the metal's share of the deposit is within 9 at.% of the film's, the precursor doesn't go on depositing with its residues, and no foreign solid is named. One is named only if it's favoured at the end of every dose (in unlimited growth, of the precursor's), among the elements and the incomplete set of compounds, nearly all binary, that were calculated. The face also has to hold over one atom a nm² of each of its foreign elements, even if only in whole ligands, so a solid may be favoured within a window too. Of several, the one that gains most for each of its atoms is named, though another may be more stable. All four functionals put every checked deposition from a halide, a carbonyl or RuO4 too far uphill, by about half of its enthalpy's mean size, so a lack of growth, or etching, may be false even where they agree.", "rev-vdW-DF2": {"outcomes": {"50 to 225 °C": "no growth of NiAl, with solid C favoured", "250 to 275 °C": "no growth of NiAl, with solid C favoured; the co-reactant by itself, from the clean face, goes on depositing its own metal", "300 °C": "the cycles deposit an excess of the co-reactant's metal, with solid C favoured; the co-reactant by itself, from the clean face, goes on depositing its own metal", "325 °C": "no growth of NiAl, with solid C favoured; the co-reactant by itself, from the clean face, goes on depositing its own metal", "350 °C": "no growth of NiAl, with solid C favoured", "375 °C": "no growth of NiAl, with solid C favoured; the co-reactant by itself, from the clean face, goes on depositing its own metal", "400 °C": "no growth of NiAl, with solid C favoured", "425 to 450 °C": "the cycles deposit an excess of the co-reactant's metal, with solid C favoured", "475 to 500 °C": "no growth of NiAl, with solid C favoured", "525 to 550 °C": "no growth of NiAl, with solid C favoured; the co-reactant by itself, from the clean face, goes on depositing its own metal", "575 to 650 °C": "no growth of NiAl, with solid C favoured"}, "°C": [100, 150, 200, 250, 300, 350, 400], "Ni in a cycle": [0, 0, 0, 0, 0, 0, 0], "Al in a cycle": [0, 0, 0, 0.19, 1.3, 0.15, 0.73], "Ni from the precursor alone": [0, 0, 0, 0, 0, 0, 0], "atoms from Al(CH3)3 alone, in one dose after a long exposure of the clean face": [0, 0, 0, 0.16, 1.3, 0.1, 0.07], "still_changing_in_the_last_cycle": "200 to 225 and 400 to 650 °C", "at_400_°C_where_the_cycles_give_no_growth": {"left_on_each_nm2": {"Al*": 13, "C2*": 6.5, "Al(CH3)*": 6.4}}}, "r²SCAN+rVV10": {"outcomes": {"50 to 325 °C": "no growth of NiAl, with solid C favoured", "350 to 375 °C": "no growth of NiAl, with solid C favoured; the co-reactant by itself, from the clean face, goes on depositing its own metal", "400 to 425 °C": "the cycles deposit an excess of the co-reactant's metal, with solid C favoured", "450 to 625 °C": "the cycles deposit an excess of the co-reactant's metal, with solid C favoured; the co-reactant by itself, from the clean face, goes on depositing its own metal", "650 °C": "the cycles deposit an excess of the co-reactant's metal, with solid C favoured"}, "°C": [100, 150, 200, 250, 300, 350, 400], "Ni in a cycle": [0, 0, 0, 0, 0, 0, 0], "Al in a cycle": [0, 0, 0, 0.007, 0.045, 0.3, 1.6], "Ni from the precursor alone": [0, 0, 0, 0, 0, 0, 0], "atoms from Al(CH3)3 alone, in one dose after a long exposure of the clean face": [0, 0, 0, 0, 0.028, 0.19, 0.07], "still_changing_in_the_last_cycle": "275, 400 to 500 and 625 to 650 °C", "at_375_°C_where_the_cycles_give_no_growth": {"left_on_each_nm2": {"Al*": 13, "Al(CH3)*": 8.3, "C2*": 5.3}}}, "optB88-vdW": {"outcomes": {"50 to 350 °C": "no growth of NiAl, with solid C favoured", "375 to 400 °C": "no growth of NiAl, with solid C favoured; the co-reactant by itself, from the clean face, goes on depositing its own metal", "425 to 450 °C": "the cycles deposit an excess of the co-reactant's metal, with solid C favoured; the co-reactant by itself, from the clean face, goes on depositing its own metal", "475 to 500 °C": "the cycles deposit an excess of the co-reactant's metal, with solid C favoured", "525 to 575 °C": "the cycles deposit an excess of the co-reactant's metal, with solid C favoured; the co-reactant by itself, from the clean face, goes on depositing its own metal", "600 to 625 °C": "the cycles deposit an excess of the co-reactant's metal, with solid C favoured", "650 °C": "no growth of NiAl, with solid C favoured"}, "°C": [100, 150, 200, 250, 300, 350, 400], "Ni in a cycle": [0, 0, 0, 0, 0, 0, 0], "Al in a cycle": [0, 0, 0, 0.044, 0.022, 0.11, 0.56], "Ni from the precursor alone": [0, 0, 0, 0, 0, 0, 0], "atoms from Al(CH3)3 alone, in one dose after a long exposure of the clean face": [0, 0, 0.029, 0.022, 0.027, 0.076, 0.48], "still_changing_in_the_last_cycle": "275, 325 and 500 to 650 °C", "at_400_°C_where_the_cycles_give_no_growth": {"left_on_each_nm2": {"Al*": 13, "Al(CH3)*": 6.4, "C2*": 5.3}}}, "RPBE": {"outcomes": {"50 to 125 °C": "no growth of NiAl", "150 to 375 °C": "no growth of NiAl, with solid C favoured", "400 to 450 °C": "the cycles deposit an excess of the co-reactant's metal, with solid C favoured", "475 to 650 °C": "the cycles deposit an excess of the co-reactant's metal, with solid C favoured; the co-reactant by itself, from the clean face, goes on depositing its own metal"}, "°C": [100, 150, 200, 250, 300, 350, 400], "Ni in a cycle": [0, 0, 0, 0, 0, 0, 0], "Al in a cycle": [0, 0, 0, 0, 0.022, 0.44, 1.2], "Ni from the precursor alone": [0, 0, 0, 0, 0, 0, 0], "atoms from Al(CH3)3 alone, in one dose after a long exposure of the clean face": [0, 0, 0, 0, 0.013, 0.1, 0.077], "still_changing_in_the_last_cycle": "475 to 650 °C", "at_375_°C_where_the_cycles_give_no_growth": {"left_on_each_nm2": {"Al*": 13, "Al(CH3)*": 4.9, "C2*": 2.6, "C*": 0.14}}}, "rev-vdW-DF2, if every adsorbate crowds every other": {"50 to 350 °C": "no growth of NiAl, with solid C favoured", "375 to 475 °C": "no growth of NiAl", "500 to 650 °C": "no growth of NiAl, with solid C favoured"}}, "one_simulated_cycle": {"about": "Cycle 100 of rev-vdW-DF2's simulation at 400 °C, on each nm². Only the largest amounts are given.", "doses": [{"dose": "Ni(PF3)4", "gases_given_off_less_taken_up": {"CH3(g)": 0.013}, "left_after_its_purge": {"Al*": 13, "C2*": 6.5, "Al(CH3)*": 6.4}, "change_in_solids": {}}, {"dose": "Al(CH3)3", "gases_given_off_less_taken_up": {"CH3(g)": 2.1, "Al(CH3)3(g)": -0.73, "H2(g)": 0.08, "C2H2(g)": 0.02}, "left_after_its_purge": {"Al*": 13, "C2*": 6.5, "Al(CH3)*": 6.4}, "change_in_solids": {"Al(s)": 0.72}}], "atoms_still_piling_up_in_each_cycle": {"C": 0.027}}, "simulated_window_up_to_400_°C": {"rev-vdW-DF2": "none", "r²SCAN+rVV10": "none", "optB88-vdW": "none", "RPBE": "none", "agreement": "No functional has one.", "rev-vdW-DF2, if every adsorbate crowds every other": "none"}}